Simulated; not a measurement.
{"formula": "Ti4Pd5Al", "space_group": "Pmmm", "property": "magnetic ground state among collinear orders", "method": {"name": "r²SCAN", "program": "dft", "known_error": "On metals with no moment on V to Ni or in an f shell in our tests, it told rightly whether a magnet has a net moment or is an antiferromagnet in 4 of 7, gave moments to 7 of 18 that have no magnetic order, and made weak magnets' moments several times too large. Its competing phases and elements may have used any of our builds. Put on one zero, their energies agreed within 0.13 meV per atom in nine of ten, but about one magnetic run in fifty ended in another state."}, "notes": ["The moments are spins alone, and a site's is that within a sphere whose radius is about 0.4 of its atom's shortest bond.", "A label such as Ti1 counts that element's sites, in the structure's order.", "r²SCAN can give a metal moments that are too large, or that the real one lacks, and can choose the wrong order."], "caution": "Some of these results are doubtful; see the notes after them.", "values": {"magnetic_order": "antiferromagnetic", "kind_of_order_is_decided_in_this_method": true, "net_moment_μB_per_formula_unit": 0.0, "site_moments_μB": {"Ti1": [0.69, -0.69], "Ti2": [0.7, -0.7]}, "list_of_orders_from_another_structure_or_filling": [{"order": "the ground state's order (spins opposed in none of the Ti1–Ti2 pairs at 2.84 Å, all of the Ti1–Ti1 pairs at 2.90 Å, half at 3.29 Å and none of the Ti2–Ti2 pairs at 5.78 Å)", "energy_meV_per_magnetic_atom": -5.9}, {"order": "spins opposed in none of the Ti1–Ti2 pairs at 2.84 Å, all of the Ti1–Ti1 pairs at 2.90 Å, half at 3.29 Å and all of the Ti2–Ti2 pairs at 5.78 Å (0.5 μB on Ti)", "energy_meV_per_magnetic_atom": -5.9}, {"order": "spins opposed in none of the Ti1–Ti2 pairs at 2.84 Å, all of the Ti1–Ti1 pairs at 2.90 Å, all at 3.29 Å and none of the Ti2–Ti2 pairs at 5.78 Å", "energy_meV_per_magnetic_atom": -2.2}, {"order": "parallel spins", "energy_meV_per_magnetic_atom": 0}, {"order": "spins opposed in all of the Ti1–Ti2 pairs at 2.84 Å, none of the Ti1–Ti1 pairs at 2.90 Å, half at 3.29 Å and all of the Ti2–Ti2 pairs at 5.78 Å (0.2 to 0.5 μB on Ti)", "energy_meV_per_magnetic_atom": 21}]}, "structure": {"cell": {"a": 2.848, "b": 3.793, "c": 14.119}, "sites": [["Ti", "2q", 0, 0, 0.101], ["Ti", "2q", 0, 0, 0.2976], ["Pd", "1f", 0.5, 0.5, 0], ["Pd", "2t", 0.5, 0.5, 0.2011], ["Pd", "2t", 0.5, 0.5, 0.4025], ["Al", "1c", 0, 0, 0.5]], "relaxed_in": "r²SCAN", "starting_structure": "a calculated one from the Alexandria database"}, "ground_state": {"method": "r²SCAN", "program": "dft", "energy_above_hull_meV_per_atom": 43}, "notes_on_the_results": {"notes": ["By their coarse meshes of k-points, the list's energies can be several meV off.", "The runs in the list of orders had another structure, spin state or filling of the orbitals than the ground state, so their energies don't measure the coupling of its spins.", "The crystal's relaxation began in space group P4/mmm with 10 atoms in the primitive cell, and didn't keep that symmetry.", "Spins are parallel out to 2.78 Å, and opposed in 1/3 of the Ti1–Ti1 pairs at 2.85 Å and in all at 3.79 Å.", "This is the lowest state found from 26 collinear starts. The list's distances and energies, per Ti, are from rougher runs with fewer k-points, on the structure to which parallel spins first relaxed. With the two compared states relaxed and with the full k-points, this state lies 7.1 meV per Ti below parallel spins. The list leaves out further states, from −2.1 up.", "Parallel spins gain 109 meV per Ti by a distortion that changes the crystal's symmetry, to which an opposed order led, and the comparison allows for that."]}}